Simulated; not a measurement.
{"formula": "Sr2ZnO3", "space_group": "Pnma", "property": "point defect", "of": {"defect": "interstitial Sr"}, "method": {"name": "HSE06 supercell at one k-point, with the atoms held where r²SCAN left them after a search in PBEsol, and corrected for its size", "program": "VASP 6.6.1, with our DFT code for the band gap and the permittivities, and pydefect 0.10.1 for the correction", "known_error": "This sort of defect wasn't checked systematically, but donors' levels deeper than 0.1 eV were 0.3 eV from measured ones on average, and anion vacancies' 0.5 eV."}, "notes": ["Charges from +2 to 0 were calculated, in a supercell of 96 atoms whose images lie 10.0 Å apart. There, at one mean-value k-point, away from Γ, VASP relaxed six defect structures with PBEsol, and then, with r²SCAN, the best at each charge that the defect held. A relaxation stops, often at its first step in the second functional, once it is predicted to gain under 4 meV more in the first or 8 meV in the second, and that gain is counted. One that runs out of steps may have up to 50 meV left. The size correction (after Kumagai and Oba) uses a static permittivity of 12.6 to 13.7 by axis.", "Only its likeliest places were calculated, so a lower one may have been missed. Only the nearest neighbours are listed, so longer bonds may be left out.", "The remaining notes are on the crystal's structure and ground state.", "The gap in r²SCAN is typically 20 to 30% too narrow, by our tests."], "caution": "Some of these results are doubtful; see the notes after them.", "values": {"host_band_gap_eV": 4.3, "stable_charges": [2, 1, 0], "further_charges_may_be_stable": true, "transition_levels": [{"charges": "+2/+1", "above_valence_band_eV": 4.19, "below_conduction_band_eV": 0.11, "kind": "shallow donor"}, {"charges": "+1/0", "above_valence_band_eV": 4.27, "below_conduction_band_eV": 0.03, "kind": "shallow donor"}]}, "structure": {"cell": {"a": 7.222, "b": 3.485, "c": 13.917}, "sites": [["Sr", "4c", 0.0912, 0.25, 0.2175], ["Sr", "4c", 0.2196, 0.25, 0.9514], ["Zn", "4c", 0.1121, 0.25, 0.6248], ["O", "4c", 0.0197, 0.25, 0.4], ["O", "4c", 0.1655, 0.25, 0.7667], ["O", "4c", 0.363, 0.25, 0.5711]], "relaxed_in": "r²SCAN", "starting_structure": "a guess, made by putting other elements into another crystal's structure, and relaxing or resizing it with learned potentials"}, "ground_state": {"method": "r²SCAN", "program": "our DFT code", "energy_above_hull_meV_per_atom": 6, "magnetic_order": "none"}, "notes_on_the_results": {"notes": ["VASP then ran HSE06 on two of the defect's structures and on the perfect cell, with the atoms held. Those are the states that were stable in r²SCAN or might become so, and the hybrid hasn't tested any other charge. The valence-band top is the perfect cell's highest level, moved by r²SCAN's step from its k-point to the true top, and the gap of 4.3 eV is HSE06's by our DFT code.", "As the Fermi level rises through the gap, the defect's charge goes from +2 to +1, then 0. (+2/+1) is shallow: no deeper state of its electron was found, and a hydrogen-like model with a calculated band mass of 0.35 free-electron masses binds it by roughly 0.11 eV. (+1/0) is shallow: no deeper state of its electron was found, and a hydrogen-like model with a calculated band mass of 0.35 free-electron masses binds it by roughly 0.027 eV. No negative state was found to be stable in the gap.", "Counting from the valence-band top, the study from r²SCAN's energies, in the same gap, has (+2/+1) shallow, about 0.11 eV from the conduction-band bottom by a hydrogen-like model; (+1/0) shallow, about 0.027 eV from the conduction-band bottom by a hydrogen-like model.", "At a charge of +2, it has 6 O at 2.39 to 2.81 Å and 3 Sr at 2.69 to 2.78 Å, and 3 Sr atoms have moved 0.7 Å away from it.", "In HSE06 some of the charge is in a band at a charge of +1, so that state is left out.", "No run was made at a negative charge, since the search stops where PBEsol shows no level of the defect's own for more electrons, so such a state isn't ruled out.", "These further numbers aren't settled. A state at a charge of +1 isn't counted, since some of the charge is in a band. If it is counted, then by HSE06's own states, at +2 and +1, (+2/+1) lies 0.04 eV inside the conduction band. The energy of so spread an electron depends on the cell. At its one k-point, the perfect crystal's lowest empty level lies 0.54 eV above the conduction-band bottom, and the electron gains up to 0.09 eV by exchange with itself.", "A shallow level's depth isn't the hybrid's own, since the model takes its mass and permittivity from the study in r²SCAN. HSE06 often makes so wide a gap too narrow, by a few tenths of an eV or, in the widest, by over 2 eV, so levels may lie further from one edge or both than is given, and one just inside the true gap may be missed."]}, "run_times": {"this_property": ["Our DFT code, r²SCAN single point (24 atoms, 30 k-points): 18 s on 4 vCPUs (AMD EPYC).", "Our DFT code, HSE06 single point (24 atoms, 24 k-points): 64 s on 16 vCPUs (AMD EPYC).", "Our DFT code, r²SCAN single point with band energies (24 atoms, 72 k-points, bands at 4 k-points): 26 s on 4 vCPUs (AMD EPYC).", "Our DFT code, r²SCAN DFPT Γ-point phonons, permittivity and Born charges with their ground state (24 atoms, 30 k-points, further k-points of its own for the field's response): 78 s on 16 vCPUs (AMD EPYC).", "pydefect, finite-size charge corrections, 7 runs: 2 to 4 s each on 4 vCPUs (AMD EPYC), summing to 21 s.", "Its runs, timed or not, include those on the perfect crystal, and the semilocal search for the defect's structures."]}}